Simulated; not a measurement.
{"property": "capture of carriers at a defect's level", "host": "rutile GeO₂", "formula": "GeO2", "space_group": "P4_2/mnm", "defect": "Zn on a site of Ge", "symbol": "Zn_Ge", "level": "(+1/0)", "series": ["Capture at the levels of Zn_Ge in rutile GeO₂", "Capture at the (+1/0) level of Zn_Ge in rutile GeO₂, alone and with a neighbouring defect", "Capture at the (+1/0) level of defects on a site of Ge in rutile GeO₂", "Capture at the (+1/0) level of Zn on a cation's site, in several hosts"], "method": "Every value is calculated by DFT, and not measured, in our plane-wave PAW DFT code. Each is under its method's name: the screened hybrid HSE06; DD-r²SCAN, which is r²SCAN with a share of 1/ε∞ = 0.249 of unscreened exact exchange; the middle-range hybrid HISS; or plain r²SCAN, whose gap is too narrow. The cell has 144 sites, on r²SCAN's lattice, with one mean-value k-point and smooth cutoffs centred on 510 eV (HSE06 and HISS) and 540 eV (DD-r²SCAN and r²SCAN). Each charge's start came from a search of many sites, shapes and spins in r²SCAN and HSE06. HSE06 relaxed those starts. To find two states that a downhill path joins, one charge's structure is then given the other charge and relaxed. Each method relaxed both states at those spins, and followed each along the line through the minima, with closed shells kept unpolarised. Lower electronic states were searched for at both minima's structures, and not at the other points. The points take a looser SCF tolerance than the default, which moved a test's energy by under 0.2 meV. Where the carrier leaves its orbital on the defect, the difference of the two curves is extended as a straight line. Levels have Kumagai and Oba's correction (Phys. Rev. B 89, 195205), and count from that method's own band edges. The ions beyond the cell are added, as a second vibration that a point charge displaces, to the relaxation energies, Huang–Rhys factors, light, barriers and cross-sections. Cross-sections follow Alkauskas, Yan and Van de Walle (Phys. Rev. B 90, 075202), on each method's anharmonic curves. All take HSE06's electron–phonon coupling with the bands within 26 meV of the edge, uncorrected for the cell's charge, and a point charge's Sommerfeld factor at HSE06's harmonic mean mass. That analysis is by our own code. There is no spin–orbit coupling, dispersion term, vibrational entropy or narrowing of the gap by vibrations.", "lab_check": {"result": "This kind missed most of the marks that were set before it was compared with measurements. Only its levels passed. The figures are HSE06's, mostly for Si, Ge and GaN, and no gate oxide or silicon nitride was checked.", "levels": "Passed in HSE06 and DD-r²SCAN, and missed in the other two. 55 of 57 were found, and missed by 0.13 eV on average (10% of the gap), and by up to 0.67. DD-r²SCAN's missed by 0.13, HISS's by 0.18 and r²SCAN's by 0.28. Differences within a host missed by 0.14 eV, which is 90% of their mean size, though those over 0.2 eV had the right sign in 93% of pairs. The only three in oxides (Ga₂O₃ and ZnO) were all about 0.4 eV too shallow (34 to 71% of their depth). HSE06's gaps of GaN and AlN are 8% too narrow, and the other hybrids' 5 to 16% too wide. Oxides' gaps may be further off.", "relaxation_energies": "Missed. 20 were too large by 0.17 eV on average (53% of the measured mean), as an offset and not a factor, and the other hybrids' were larger still. In GaN about 0.07 eV of that comes from how the measured ones are defined. Changes within a host were good to 28%, and those over 0.1 eV had the right sign in 96% of pairs. Ten phonon energies were 37% too low, largely as they leave out the ions beyond the cell.", "light": "Missed. All 16 energies were too low, by 0.45 eV on average (17%; DD-r²SCAN's missed by 12% and HISS's by 11%) and by up to 1.3 in ZnO, though changes over 0.2 eV within a host all had the right sign. Ten widths in GaN were within 11% on average, but their order was unreliable.", "cross_sections": "Missed badly. 30 of 44 got a value. The 16 that release under three times their relaxation energy were off by a median factor of 10, and by up to 10⁵. The other 14 were off by a median factor of about 6,000, and by up to 10¹⁰ or more, nearly all too low, as were all 7 at attractive centres.", "barriers": "Missed. The cross-sections' own had a value for only 11, which missed by 0.02 eV on average, or as much as their size. Of the 16 classical barriers on the curves, 8 were under 0.1 eV, and the rest were 0.12 to 2.3 eV. So a high barrier or a small cross-section here doesn't show that the real capture is slow."}, "known_error": "A random sample, of 69 levels of 25 defects, was repeated in HSE06 in a cell about twice as large, at one k-point. In gaps over 2 eV the levels moved by 0.3% of the gap on average, the relaxation energies by 1.5% of their mean and the barriers by 5% of theirs. In narrower gaps those were 1.3%, 7% and 27%, the last mostly in a few cases. Cross-sections typically moved under twofold, but at worst by over 10⁵ (in Ge). By the later, fuller set of those repeats, about one in nine distances between the minima, and one in seven Huang–Rhys factors, moved by 10% or more. Searching 26 crossings in all coordinates changed their barriers by about 20% of their mean, and lowered 5 by over 0.1 eV. In a small cell, VASP's HSE06 repeated 172 sums of the two relaxation energies to 0.3% of their mean in the wider gaps, and to 0.5% in the narrower. In one more it ended in another electronic state, and was 55% higher. A barrier that rests on an extended curve is rough. Searching 47 defects again, with three times the random moves, found a state that was over 0.1 eV lower at 5 of their 154 stable charges (3%), all in oxides.", "definitions": "Q is the mass-weighted distance along the straight line from the higher charge's minimum (x = 0) to the lower's (x = 1). A charge's relaxation energy is its energy at the other's structure above its own minimum. Its phonon energy is from the cell's curvature along Q about that minimum, and its Huang–Rhys factor counts the phonons in its relaxation. A barrier on the curves is the least classical energy at which the two states meet, with the carrier at its band's edge. Tunnelling or a crossing off the line can make a real activation energy far lower, and a repulsive centre's field adds to it. Marcus's is (released − λ)²/4λ, for the mean relaxation energy λ, where the two are within twofold. A capture is inverted if it releases more than the final charge's relaxation energy. Light's energies are vertical ones, between the level and that band's edge. They're given where they lie in the gap and both charges keep the carrier on the defect, and don't show that it glows. A width is at half height, for a Gaussian. It takes one vibration along the line for all those in the cell, and so is narrower than they would give wherever soft and stiff ones both take part. A cross-section is for direct capture by many phonons alone, into one final structure, and is the coefficient over √(3kT/m), with the density-of-states mass. It leaves out capture through excited or hydrogen-like states, other vibrations, Auger capture and light, so a real one can be far larger. The carrier is taken to be in its band, though many oxides trap holes by themselves. A host's atom between the sites, with an empty site beside it, has sometimes just swung aside by about 1 Å, with its bonds whole. A small v is a vacancy.", "band_gap_eV": {"HSE06": 3.77, "DD-r²SCAN": 5.0, "HISS": 5.04, "r²SCAN": 2.5}, "level_above_valence_band_eV": {"HSE06": 0.08, "DD-r²SCAN": 0.51, "HISS": 0.33}, "distance_between_the_minima_u½Å": {"HSE06": 1.06, "DD-r²SCAN": 1.1, "HISS": 1.12}, "longest_move_of_an_atom_Å": {"HSE06": 0.05, "DD-r²SCAN": 0.06, "HISS": 0.06}, "part_of_each_relaxation_energy_from_ions_beyond_the_cell_eV": 0.32, "states": [{"charge": 1, "net_spin_μB": 3, "structure_in_HSE06": "One Zn lies on a 6-fold site of Ge, with 6 O at 1.95 to 2.06 Å.", "relaxation_is_a_rough_one_from_an_extended_curve_in": "HSE06", "relaxation_energy_eV": {"HSE06": 0.64, "DD-r²SCAN": 0.69, "HISS": 0.73}, "phonon_energy_meV": {"HSE06": 49, "DD-r²SCAN": 51, "HISS": 52}, "Huang_Rhys_factor": {"HSE06": 10.0, "DD-r²SCAN": 11.0, "HISS": 11.0}}, {"charge": 0, "net_spin_μB": 2, "structure_in_HSE06": "One Zn lies on a 6-fold site of Ge, with 6 O at 2.00 to 2.05 Å.", "relaxation_energy_eV": {"HSE06": 0.71, "DD-r²SCAN": 0.76, "HISS": 0.81}, "phonon_energy_meV": {"HSE06": 54, "DD-r²SCAN": 56, "HISS": 57}, "Huang_Rhys_factor": {"HSE06": 11.0, "DD-r²SCAN": 11.0, "HISS": 12.0}}], "electron_capture": {"reaction": "Zn_Ge(+1) + e⁻ → Zn_Ge(0)", "centre": "attractive", "energy_released_eV": {"HSE06": 3.69, "DD-r²SCAN": 4.49, "HISS": 4.71}, "barrier_rests_on_an_extended_curve_in": "HSE06, DD-r²SCAN and HISS", "barrier_on_the_curves_eV": {"HSE06": "over 2.5", "DD-r²SCAN": "over 2.5", "HISS": "over 2.5"}, "Marcus's_barrier_eV": {"HSE06": "over 2.5", "DD-r²SCAN": "over 2.5", "HISS": "over 2.5"}, "emitted_light_eV": {"HSE06": 2.99, "DD-r²SCAN": 3.73, "HISS": 3.9}, "its_width_at_0_K_eV": {"HSE06": 0.53, "DD-r²SCAN": 0.55, "HISS": 0.57}, "doubts_on_the_cross_section": "In HSE06 the capture releases over three times its relaxation energy, where one vibration gives far too little, and other routes usually take over. The coupling along the line is very weak, as it is where symmetry forbids it, so other vibrations, or a band just past the edge, may carry the capture. An attractive centre often captures much faster through its hydrogen-like states.", "direct_multiphonon_cross_section_at_300_K_cm²": {"HSE06": "under 1e-24", "DD-r²SCAN": "under 1e-24", "HISS": "under 1e-24"}, "in_HSE06": {"coupling_eV_per_u½Å": 0.0008, "coupling_taken_at": "Zn_Ge(+1)", "Sommerfeld_factor_at_300_K": 6.5}}, "hole_capture": {"reaction": "Zn_Ge(0) + h⁺ → Zn_Ge(+1)", "centre": "neutral", "energy_released_eV": {"HSE06": 0.08, "DD-r²SCAN": 0.51, "HISS": 0.33}, "barrier_on_the_curves_eV": {"DD-r²SCAN": 0.01, "HISS": 0.06}, "Marcus's_barrier_eV": {"HSE06": 0.13, "DD-r²SCAN": 0.02, "HISS": 0.06}, "absorbed_light_that_frees_the_carrier_eV": {"HSE06": 0.78, "DD-r²SCAN": 1.27, "HISS": 1.14}, "doubts_on_the_cross_section": "The coupling along the line is very weak, as it is where symmetry forbids it, so other vibrations, or a band just past the edge, may carry the capture.", "direct_multiphonon_cross_section_at_300_K_cm²": {"HSE06": 4.1e-23, "DD-r²SCAN": 3.1e-21, "HISS": 7.2e-22}, "its_range_among_the_hybrids_in_decades": 1.9, "in_HSE06": {"coupling_eV_per_u½Å": 0.0, "coupling_taken_at": "Zn_Ge(+1)", "Sommerfeld_factor_at_300_K": 1.0, "coefficient_at_300_K_cm³_per_s": 4.2e-16, "cross_section_cm²": {"150 K": 2.3e-23, "450 K": 7.4e-23}, "its_activation_energy_near_300_K_eV": 0.04}}, "agreement_between_methods": {"the_level_lies": {"in the gap's lower half": "HSE06, DD-r²SCAN and HISS"}, "the_lower_barrier_on_the_curves_is": {"the hole's": "HSE06, DD-r²SCAN and HISS"}, "the_electron's_capture_is": {"inverted": "HSE06, DD-r²SCAN and HISS"}, "the_hole's_capture_is": {"not inverted": "HSE06, DD-r²SCAN and HISS"}, "range_of_λ_among_the_hybrids_as_percent_of_its_mean": 13}, "atoms_in_HSE06": {"orbital_that_takes_the_carrier": "By Löwdin's projections at x = 0.5 and one k-point, which can make like atoms differ, it has 17% on O2 (mostly p), 17% on O1 (mostly p), 15% on Zn1 (mostly d), 12% on O4 (mostly p) and 12% on O3 (mostly p), and 7% on the half of the atoms that is furthest from the defect.", "bonds_and_near_distances_that_change_most_Å_from_+1_to_0": ["Ge2–O2 1.891 → 1.826", "Ge1–O1 1.891 → 1.826", "O2–Zn1 1.945 → 1.998", "O1–Zn1 1.945 → 1.998", "O3–Zn1 1.951 → 1.998", "O4–Zn1 1.951 → 1.998"], "columns": "atom | place at x = 0, in Å from the defect's middle | move to x = 1, in Å | moments at x = 0 and 1, in μB | Bader charges likewise", "nearest_atoms": ["Zn1 | 0.00 0.00 0.00 | 0.00 0.00 0.00 | 0.21 0.02 | 1.56 1.44", "O1 | -0.86 0.86 1.51 | -0.03 0.03 0.04 | 0.18 0.00 | -1.20 -1.32", "O2 | 0.86 -0.86 -1.51 | 0.03 -0.03 -0.04 | 0.18 0.00 | -1.20 -1.32", "O3 | -1.38 -1.38 0.00 | -0.03 -0.03 0.00 | 0.14 0.02 | -1.22 -1.30", "O4 | 1.38 1.38 0.00 | 0.03 0.03 0.00 | 0.14 0.02 | -1.22 -1.30", "O5 | -0.92 0.92 -1.59 | 0.01 -0.01 0.00 | 0.77 0.79 | -0.79 -0.78", "O6 | 0.92 -0.92 1.59 | -0.01 0.01 0.00 | 0.77 0.79 | -0.79 -0.78", "Ge1 | -2.20 2.20 1.44 | 0.02 -0.02 0.02 | 0.00 0.00 | 2.63 2.63", "Ge2 | 2.20 -2.20 -1.44 | -0.02 0.02 -0.02 | 0.00 0.00 | 2.63 2.63"]}, "curves_in_HSE06": {"columns": "x | Q in u½Å | the cell's energy in eV above its own minimum, of Zn_Ge(+1) | of Zn_Ge(0). Brackets mark a point that the curve leaves out, as one charge's electrons are changing their state there or before it, and a dash one that wasn't obtained.", "points": ["-2.85 | -3.03 | 2.596 | –", "-2.09 | -2.22 | 1.399 | –", "-1.37 | -1.45 | 0.600 | (1.710)", "-0.66 | -0.70 | 0.141 | 1.039", "0.00 | 0.00 | 0.000 | 0.383", "0.25 | 0.27 | 0.020 | 0.217", "0.50 | 0.53 | 0.080 | 0.097", "0.75 | 0.80 | 0.178 | 0.024", "1.00 | 1.06 | (0.290) | 0.000", "1.60 | 1.70 | (0.444) | 0.144", "2.22 | 2.36 | – | 0.608", "2.84 | 3.01 | – | 1.410", "3.47 | 3.69 | – | 2.612"]}, "host_crystal": {"primitive_cell_Å": ["0.0000 0.0000 2.8701", "4.4116 0.0000 0.0000", "0.0000 4.4116 0.0000"], "supercell_matrix": [[3, 0, 2], [-3, 2, 0], [-3, 0, 2]], "nearest_image_Å": 12.3, "means_over_directions_in_r²SCAN": {"optical_permittivity": 4.02, "static_permittivity": 13.1, "mean_longitudinal_optical_phonon_meV": 91}, "masses_of_one_band_and_valley_in_HSE06": {"electron": {"density_of_states": 0.27, "harmonic_mean": 0.27}, "hole": {"density_of_states": 1.3, "harmonic_mean": 1.3}}}, "notes_on_the_results": {"notes_with_values_in_HSE06_unless_they_name_another_method": ["In r²SCAN a carrier spread over the cell on relaxing, so there are no values."]}, "run_times": ["HSE06 relaxation and search for lower electronic states in our DFT code, 3 runs (144 atoms): 25 to 45 s each on one H100.", "HSE06 in our DFT code: both charges' relaxations, the points of both curves, and the searches for lower electronic states (144 atoms): 203 s on one H100.", "HSE06 relaxation of the perfect supercell, and band edges in the primitive cell, in our DFT code (144 atoms): 15 s on one H100.", "HSE06 electron–phonon couplings with the band edges in our DFT code (144 atoms): 83 s on one H100.", "DD-r²SCAN in our DFT code: both charges' relaxations, the points of both curves, and the searches for lower electronic states (144 atoms): 252 s on one H100.", "DD-r²SCAN relaxation of the perfect supercell, and band edges in the primitive cell, in our DFT code (144 atoms): 16 s on one H100.", "HISS in our DFT code: both charges' relaxations, the points of both curves, and the searches for lower electronic states (144 atoms): 275 s on one H100.", "HISS relaxation of the perfect supercell, and band edges in the primitive cell, in our DFT code (144 atoms): 26 s on one H100.", "r²SCAN in our DFT code: both charges' relaxations, the points of both curves, and the searches for lower electronic states (144 atoms): 617 s on 32 vCPUs (Intel Xeon 6975P-C).", "r²SCAN relaxation of the perfect supercell, and band edges in the primitive cell, in our DFT code (144 atoms): 33 s on 32 vCPUs (Intel Xeon)."]}